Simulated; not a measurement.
{"formula": "C9H17B9FeO2", "space_group": "P-1", "property": "spin–orbit splittings at the band edges", "method": {"name": "r²SCAN with spin–orbit coupling", "program": "dft", "known_error": "In our tests on 11 semiconductors with no atom heavier than tellurium, r²SCAN's split-off energies were typically 5% under the measured ones (in Carrier and Wei, arXiv:cond-mat/0403409), while its gaps are usually too narrow, and its spin splittings have had only one test against measurement (Sakano et al., arXiv:1205.3005)."}, "notes": ["The bands, and so the gap, were made self-consistent with spin–orbit coupling, with no atom moved.", "The crystal has an inversion, which with time reversal keeps every level twofold, so no band's spins are split.", "Coordinates of k are in the reciprocal axes of the conventional cell.", "The remaining notes are on the crystal's structure and ground state.", "In a crystal of molecules, the gap in r²SCAN+rVV10 was typically 35 to 45% narrower than by G₀W₀ in our tests."], "values": {"r²SCAN_gap_without_the_coupling_eV": 2.63, "r²SCAN_gap_with_the_coupling_eV": 2.63, "valence_top_at": "Γ", "conduction_bottom_at": "near k = (0.33, 0.17, −0.25)", "valence_spin_splitting_meV": 0, "valence_spin_splitting_coefficient_α_eV_Å": 0, "conduction_spin_splitting_meV": 0, "conduction_spin_splitting_coefficient_α_eV_Å": 0}, "structure": {"cell": {"a": 6.743, "b": 9.726, "c": 11.378, "alpha": 85.68, "beta": 77.86, "gamma": 73.46}, "sites": [["Fe", "2i", 0.1372, 0.1741, 0.2512], ["H", "2i", 0.0102, 0.4659, 0.1788], ["H", "2i", 0.1231, 0.6048, 0.5915], ["H", "2i", 0.0951, 0.8389, 0.1793], ["H", "2i", 0.1563, 0.3237, 0.6744], ["H", "2i", 0.1784, 0.3645, 0.9335], ["H", "2i", 0.1806, 0.6228, 0.3108], ["H", "2i", 0.2095, 0.2066, 0.4851], ["H", "2i", 0.2611, 0.0605, 0.8397], ["H", "2i", 0.3149, 0.0579, 0.1644], ["H", "2i", 0.3258, 0.8414, 0.4025], ["H", "2i", 0.4204, 0.3222, 0.1121], ["H", "2i", 0.3886, 0.5357, 0.7282], ["H", "2i", 0.3702, 0.5941, 0.0755], ["H", "2i", 0.4304, 0.6435, 0.4804], ["H", "2i", 0.4669, 0.0536, 0.5866], ["H", "2i", 0.4433, 0.8799, 0.0026], ["H", "2i", 0.462, 0.8406, 0.6986], ["B", "2i", 0.3199, 0.2849, 0.7076], ["B", "2i", 0.3309, 0.3095, 0.8609], ["B", "2i", 0.3467, 0.941, 0.2287], ["B", "2i", 0.3783, 0.1337, 0.8076], ["B", "2i", 0.4189, 0.6627, 0.1407], ["B", "2i", 0.4355, 0.7025, 0.3844], ["B", "2i", 0.4431, 0.4094, 0.7445], ["B", "2i", 0.4602, 0.8326, 0.1003], ["B", "2i", 0.4903, 0.8773, 0.3457], ["C", "2i", -0.0061, 0.189, 0.1365], ["C", "2i", 0.0115, 0.9272, 0.6564], ["C", "2i", 0.035, 0.3562, 0.3568], ["C", "2i", 0.106, 0.394, 0.2352], ["C", "2i", 0.2105, 0.2574, 0.3974], ["C", "2i", 0.2464, 0.8155, 0.2063], ["C", "2i", 0.2984, 0.6812, 0.2875], ["C", "2i", 0.3224, 0.3178, 0.1995], ["C", "2i", 0.3855, 0.2342, 0.3004], ["O", "2i", 0.1046, 0.7995, 0.936], ["O", "2i", 0.1138, 0.991, 0.5958]], "relaxed_in": "r²SCAN+rVV10", "starting_structure": "a measured one from the Crystallography Open Database"}, "ground_state": {"method": "r²SCAN+rVV10", "program": "dft", "energy_above_hull_meV_per_atom": 280, "magnetic_order": "none"}, "notes_on_the_results": {"notes": ["Without the coupling, neither edge is a threefold level that lies clear of the other bands, so no split-off energy is given.", "The remaining notes are on the crystal's structure and ground state.", "Its volume ends 8% smaller than in the measured structure from which it began. The calculation leaves out thermal and zero-point expansion."]}, "run_times": {"this_property": ["r²SCAN single point, 2 runs (76 atoms): 14 s (72 k-points) and 21 s (18 k-points) on 16 vCPUs.", "r²SCAN single point with band energies, 2 runs (76 atoms, 18 k-points): 9 s (bands at 31 k-points) and 47 s (bands at 95 k-points) on 16 vCPUs.", "r²SCAN+SOC single point with band energies (76 atoms, 18 k-points, with a search for the band edges over many further k-points): 77 s on 16 vCPUs (Intel Xeon).", "Together these used 45 vCPU-minutes."]}}